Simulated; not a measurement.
{"formula": "NaZnVF6", "space_group": "P-31c", "property": "relaxed structure and formation energy", "method": {"name": "r²SCAN+U (U = 1 eV on V)", "program": "dft", "known_error": "On oxides and halides with a U in our tests, it missed measured formation enthalpies by 0.03 eV per atom and volumes by 1% on average. Its competing phases and elements may have used any of our builds. Put on one zero, their energies agreed within 0.13 meV per atom in nine of ten, but about one magnetic run in fifty ended in another state."}, "notes": ["A learned potential took the relaxation's first steps, and DFT finished it. No distortion of lower symmetry was looked for, except any that an order of spins or orbitals brings, so the crystal may be unstable against one.", "The hull is built from a list of measured and predicted phases of these elements, in the same method. Most of those were relaxed by a learned potential and then loosely by DFT, which in a few left the potential's cell as it was.", "The energies of the metals with a U, and of O₂, F₂ and Cl₂, each have a shift that is fitted to measured formation enthalpies.", "In our tests on fluorides of Cr and Co, the method favoured the metal's higher valence by about 0.2 eV per metal atom, which bears on the energy above the hull.", "The formation energy is relative to bcc Na, hcp Zn, V's fitted energy and F₂'s fitted energy.", "Our list of phases has no other structure of this formula, so none was compared.", "In our tests on five chlorides and bromides, the gap in r²SCAN with a U was up to 1.5 eV too narrow. We have tested no fluoride, whose gap may be several eV too narrow.", "r²SCAN+U can choose the wrong magnetic order, or give one to a crystal that really has none."], "caution": "Some of these results are doubtful; see the notes after them.", "values": {"formation_energy_eV_per_atom": -2.965, "energy_above_hull_meV_per_atom": 20, "band_gap_eV": 1.86, "gap_is_direct": false, "least_direct_gap_eV": 1.9, "density_g_per_cm3": 3.67, "volume_Å3_per_atom": 12.74, "magnetic_order": "ferromagnetic", "kind_of_order_is_decided_in_this_method": false, "net_moment_μB_per_formula_unit": 2.0, "dimensions_of_bonding": 3, "is_polar": false, "nearest_neighbours_Å": {"V–F": 1.95, "Zn–F": 2.04, "Na–F": 2.31}, "neighbours": {"Na": "6 F at 2.31 Å [NaF₆ octahedron]", "Zn": "6 F at 2.04 Å [ZnF₆ octahedron, angles 79 to 96°]", "V": "6 F at 1.95 Å [VF₆ octahedron, angles 83 to 94°]", "F": "1 V at 1.95 Å, 1 Zn at 2.04 Å (V–F–Zn 99°) and 1 Na at 2.31 Å"}, "shortest_distances_of_other_pairs_Å": {"Zn–V": 3.04, "Na–Zn": 3.87, "Na–V": 3.87}, "lowest_mixture_of_other_formulas": [{"formula": "NaVF4", "space_group": "P2_1/c", "share_of_atoms": 0.667, "formation_energy_eV_per_atom": -3.175}, {"formula": "ZnF2", "space_group": "P4_2/mnm", "share_of_atoms": 0.333, "formation_energy_eV_per_atom": -2.605, "structure_is_from": "the Materials Project"}], "energy_above_that_mixture_meV_per_atom": 20}, "structure": {"cell": {"a": 5.263, "c": 9.563}, "sites": [["Na", "2b", 0, 0, 0], ["Zn", "2c", "1/3", "2/3", 0.25], ["V", "2d", "2/3", "1/3", 0.25], ["F", "12i", 0.0126, 0.3639, 0.6403]], "relaxed_in": "r²SCAN+U (U = 1 eV on V)", "before_relaxation": {"source": "a calculated one from the Alexandria database", "space_group": "P-31c", "cell": {"a": 5.368, "c": 9.798}, "sites": [["Na", "2b", 0, 0, 0], ["Zn", "2c", "1/3", "2/3", 0.25], ["V", "2d", "2/3", "1/3", 0.25], ["F", "12i", 0.0128, 0.3652, 0.6408]]}}, "notes_on_the_results": {"notes": ["The lowest orders that were compared lie within 1 meV per magnetic atom of each other, so in this method the crystal would order only below about 10 K, if at all, unless other pairs of spins couple more strongly.", "Through its 6 F, Na shares corners with 6 Zn and 6 V. Through its 6 F, Zn shares edges with 3 V, and corners with 6 Na. Through its 6 F, V shares edges with 3 Zn, and corners with 6 Na.", "The magnetic order is undecided, since the lowest states are too close to rank with confidence.", "Occupations of the d shells' natural orbitals, out of 1 for each spin, with U = 1 eV on V: V, majority 0.99 × 2, 0.20 × 2, 0.10 and minority 0.18 × 2, 0.08, 0.07 × 2.", "The electrons with a U may settle in several states, and this is the lowest that a search found in this cell.", "The band gap is indirect, from M to Γ. Both edges of the gap belong to the majority spin. The least direct gap within one spin lies at Γ."]}, "run_times": {"relaxation_and_ground_state": ["The learned potential PET-OMat, first guess at the structure, which DFT may not use (18 atoms): 8 s on 4 vCPUs (AMD EPYC).", "r²SCAN+U single point (18 atoms, 48 k-points, spin-polarised): 57 s on 4 vCPUs (Intel Xeon).", "r²SCAN+U search for the lowest filling of the orbitals, 2 runs (18 atoms, 12 k-points, spin-polarised, light settings): 13 to 67 s each on 4 vCPUs (Intel Xeon).", "r²SCAN+U single point, 8 runs (18 atoms): from 10 s (32 k-points, spin-polarised, light settings) to 23 s (48 k-points, spin-polarised, light settings) on 4 vCPUs (Intel Xeon), summing to 2.2 min.", "r²SCAN+U single point, 6 runs (spin-polarised): from 9 s (36 atoms, 50 k-points, light settings) to 29 s (36 atoms, 48 k-points, light settings) on 16 vCPUs (Intel Xeon), summing to 87 s.", "r²SCAN+U relaxation (18 atoms, 48 k-points, spin-polarised, 7 steps): 12 s on 16 vCPUs (Intel Xeon).", "r²SCAN+U single point with band energies, 2 runs (18 atoms, 196 k-points, spin-polarised): 7 s (bands at 9 k-points) and 13 s (bands at 52 k-points) on 16 vCPUs (Intel Xeon).", "Together these used 50 vCPU-minutes."]}}